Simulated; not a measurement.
{"formula": "C11H10O2", "space_group": "P-1", "property": "spin–orbit splittings at the band edges", "method": {"name": "r²SCAN with spin–orbit coupling", "program": "dft", "known_error": "In our tests on 11 semiconductors with no atom heavier than tellurium, r²SCAN's split-off energies were typically 5% under the measured ones (in Carrier and Wei, arXiv:cond-mat/0403409), while its gaps are usually too narrow, and its spin splittings have had only one test against measurement (Sakano et al., arXiv:1205.3005)."}, "notes": ["The bands, and so the gap, were made self-consistent with spin–orbit coupling, with no atom moved.", "The crystal has an inversion, which with time reversal keeps every level twofold, so no band's spins are split.", "Coordinates of k are in the reciprocal axes of the conventional cell.", "The remaining notes are on the crystal's structure and ground state.", "In a crystal of molecules, the gap in r²SCAN+rVV10 was typically 35 to 45% narrower than by G₀W₀ in our tests."], "structure": {"cell": {"a": 6.248, "b": 6.646, "c": 10.21, "alpha": 83.9, "beta": 77.06, "gamma": 78.31}, "sites": [["C", "2i", 0.0082, 0.3126, 0.216], ["C", "2i", 0.0789, 0.803, 0.1366], ["C", "2i", 0.0906, 0.7786, 0.2816], ["C", "2i", 0.0713, 0.2352, 0.4793], ["C", "2i", 0.0921, 0.206, 0.6167], ["C", "2i", 0.1437, 0.7125, 0.5478], ["C", "2i", 0.1763, 0.671, 0.6786], ["C", "2i", 0.2266, 0.2561, 0.238], ["C", "2i", 0.2542, 0.2182, 0.3703], ["C", "2i", 0.3118, 0.7369, 0.3121], ["C", "2i", 0.4251, 0.2424, 0.1231], ["H", "2i", 0.0175, 0.6547, 0.8864], ["H", "2i", 0.0938, 0.1804, 0.874], ["H", "2i", 0.1472, 0.9371, 0.087], ["H", "2i", 0.1798, 0.6697, 0.084], ["H", "2i", 0.2578, 0.1766, 0.6397], ["H", "2i", 0.3434, 0.6211, 0.6966], ["H", "2i", 0.3818, 0.2277, 0.0272], ["H", "2i", 0.4204, 0.1735, 0.3919], ["H", "2i", 0.4982, 0.3815, 0.112], ["H", "2i", 0.4456, 0.8891, 0.8597], ["O", "2i", 0.3281, 0.7007, 0.4455], ["O", "2i", 0.4864, 0.7291, 0.2293]], "relaxed_in": "r²SCAN+rVV10", "starting_structure": "a measured one from the Crystallography Open Database"}, "values": {"r²SCAN_gap_without_the_coupling_eV": 2.93, "r²SCAN_gap_with_the_coupling_eV": 2.93, "valence_top_at": "Γ", "conduction_bottom_at": "near k = (0.17, 0.42, −0.33)", "valence_spin_splitting_meV": 0, "valence_spin_splitting_coefficient_α_eV_Å": 0, "conduction_spin_splitting_meV": 0, "conduction_spin_splitting_coefficient_α_eV_Å": 0}, "ground_state": {"method": "r²SCAN+rVV10", "program": "dft", "energy_above_hull_meV_per_atom": 161, "magnetic_order": "none"}, "notes_on_the_results": {"notes": ["Without the coupling, neither edge is a threefold level that lies clear of the other bands, so no split-off energy is given.", "The remaining notes are on the crystal's structure and ground state.", "Its volume ends 9% smaller than in the measured structure from which it began. The calculation leaves out thermal and zero-point expansion."]}, "run_times": {"this_property": ["r²SCAN single point, 2 runs (46 atoms): 8 s (32 k-points) and 23 s (108 k-points) on 16 vCPUs (Intel Xeon).", "r²SCAN single point with band energies, 2 runs (46 atoms, 32 k-points): 19 s (bands at 52 k-points) and 37 s (bands at 113 k-points) on 16 vCPUs (Intel Xeon).", "r²SCAN+SOC single point with band energies (46 atoms, 32 k-points, with a search for the band edges over many further k-points): 51 s on 16 vCPUs (Intel Xeon).", "Together these used 37 vCPU-minutes."]}}